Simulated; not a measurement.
{"material": "amorphous Ga₀.₈Hf₀.₂O₁.₆ on Ge", "family": "amorphous insulators on silicon, germanium and other cubic channels", "design": {"channel": "Ge", "host": "Ga", "guest": "Hf", "share": 0.2, "nitrogen": 0}, "what": "one cell of amorphous Ga₀.₈Hf₀.₂O₁.₆", "formula": "Ga36Hf9O72", "method": "Quenched from the melt with the learned potential PET-MAD, which also gave the vibrations, and relaxed with its cell in r²SCAN (our DFT code). The gap with vibrations is from one snapshot, so its difference from the gap at rest is noisy. A gap is at Γ. It passes over one filled level for every 20 anions, and up to as many empty ones that are spread over fewer than ten atoms. The optical permittivity is from r²SCAN in VASP.", "check_against_measurements": {"summary": "This method failed its check, against internal photoemission from one group on 12 channels and photoemission from seven groups on silicon. Between channels, a change in the insulator's conduction edge over the channel's valence edge was 0.68 eV off (root mean square), where 0.5 was allowed and predicting no change gives 0.70. A change of insulator was 0.69 eV off for electrons, against 0.64, and 0.87 for holes, against 0.92. Without silica, both were about twice as far off as predicting no change. Against internal photoemission, the conduction edges of insulators other than silica lay 0.5 eV too low on silicon, on average, and 0.5 eV too high on germanium. Barriers for holes were 0.7 eV too high on average, and Al₂O₃'s and HfO₂'s on silicon 0.9 to 2.3 eV too high. Nine of the alloy channels weren't compared, SiGe among them. The channel's gap, which the barrier for electrons subtracts, is unchecked, as are the density, the permittivity and the bonds.", "properties": {}}, "caveats": ["By our own rule, a cell is partly crystallised if its cations' strongest Bragg peak is over half a perfect crystal's. Glassy ones have 0.15 to 0.4 of it, and some lie between.", "The hybrid's gaps of these glasses can miss those of real films by about 2 eV either way. Silica's is 9.9 eV against a measured 8.9 (Afanas'ev and Stesmans, 2000)."], "quench_ps": 14.7, "partly_crystallised": false, "density_g_cm3": 5.724, "optical_permittivity_zz": 3.401, "gap_ev": {"r2scan": 3.192, "hse06": 4.317, "dielectric_dependent_pbe0": 5.498, "dielectric_dependent_pbe0_with_vibrations": 5.198}, "cations": {"Ga": {"anions_around": 4.528, "median_bond_angstrom": 1.884}, "Hf": {"anions_around": 6.333, "median_bond_angstrom": 2.104}}, "largest_force_left_ev_angstrom": 0.032, "structure_from_learned_potential": {"lattice_angstrom": [[11.53, 0.0, 0.0], [0.0, 11.53, 0.0], [0.0, 0.0, 11.53]], "sites_fractional": [["Ga", 0.0086, 0.114, 0.3952], ["O", 0.7968, 0.4807, 0.585], ["Ga", 0.1426, 0.424, 0.9169], ["O", 0.5526, 0.4624, 0.3915], ["O", 0.9175, 0.7058, 0.0285], ["O", 0.3152, 0.7001, 0.4544], ["O", 0.4066, 0.7199, 0.0846], ["Ga", 0.7828, 0.2571, 0.1079], ["O", 0.6998, 0.4194, 0.8273], ["Ga", 0.6404, 0.4552, 0.9752], ["O", 0.937, 0.0713, 0.7787], ["O", 0.9171, 0.4015, 0.4033], ["O", 0.8613, 0.2759, 0.7026], ["O", 0.5112, 0.1494, 0.5965], ["Ga", 0.3963, 0.847, 0.1767], ["O", 0.1238, 0.6141, 0.8029], ["O", 0.563, 0.0323, 0.9977], ["O", 0.8713, 0.0479, 0.3436], ["O", 0.2749, 0.4116, 0.3803], ["O", 0.6193, 0.1847, 0.8143], ["O", 0.3665, 0.0576, 0.4319], ["O", 0.7786, 0.8178, 0.6152], ["O", 0.864, 0.808, 0.2224], ["O", 0.8412, 0.9611, 0.9982], ["O", 0.1413, 0.0651, 0.684], ["Ga", 0.8502, 0.3247, 0.5473], ["Hf", 0.5529, 0.6355, 0.3418], ["O", 0.1136, 0.7203, 0.2862], ["Ga", 0.7453, 0.5344, 0.7236], ["Ga", 0.9352, 0.0839, 0.944], ["Hf", 0.04, 0.2212, 0.6855], ["O", 0.2036, 0.556, 0.1695], ["Ga", 0.3538, 0.8717, 0.7357], ["O", 0.5139, 0.8805, 0.6336], ["O", 0.7232, 0.2542, 0.4699], ["O", 0.6335, 0.3079, 0.0362], ["Ga", 0.8801, 0.4386, 0.2514], ["Ga", 0.1186, 0.8791, 0.329], ["O", 0.9682, 0.8507, 0.741], ["O", 0.2487, 0.1608, 0.198], ["O", 0.3962, 0.7333, 0.8233], ["Ga", 0.7596, 0.2672, 0.8176], ["Ga", 0.2288, 0.0594, 0.545], ["O", 0.691, 0.8981, 0.1471], ["Ga", 0.418, 0.3955, 0.3113], ["O", 0.645, 0.7671, 0.9701], ["O", 0.0827, 0.0001, 0.9381], ["O", 0.1369, 0.0225, 0.4113], ["Ga", 0.5598, 0.1905, 0.9627], ["O", 0.9483, 0.5764, 0.2123], ["Ga", 0.3174, 0.0495, 0.2785], ["O", 0.0633, 0.2423, 0.311], ["O", 0.4034, 0.57, 0.2707], ["Ga", 0.3109, 0.2598, 0.0926], ["Ga", 0.9441, 0.5326, 0.51], ["Ga", 0.647, 0.3375, 0.3584], ["Ga", 0.0684, 0.6252, 0.1001], ["Ga", 0.2352, 0.6937, 0.8801], ["Ga", 0.001, 0.6898, 0.7497], ["O", 0.9324, 0.1666, 0.5247], ["O", 0.1559, 0.7428, 0.0207], ["Ga", 0.5051, 0.1376, 0.4435], ["Ga", 0.0583, 0.2441, 0.1461], ["Ga", 0.6147, 0.0203, 0.2227], ["O", 0.7359, 0.0422, 0.6133], ["O", 0.9858, 0.844, 0.4213], ["O", 0.5553, 0.714, 0.4975], ["O", 0.2982, 0.9128, 0.5862], ["O", 0.7331, 0.3722, 0.2324], ["O", 0.9697, 0.1181, 0.104], ["O", 0.6966, 0.941, 0.8062], ["O", 0.8552, 0.6472, 0.4239], ["O", 0.0974, 0.5291, 0.4324], ["O", 0.0276, 0.5032, 0.9944], ["O", 0.3982, 0.1849, 0.9794], ["O", 0.8709, 0.6017, 0.7984], ["O", 0.0576, 0.9302, 0.1854], ["Ga", 0.3986, 0.0203, 0.9663], ["O", 0.8301, 0.2145, 0.9502], ["Hf", 0.4107, 0.8357, 0.4661], ["Hf", 0.7571, 0.7216, 0.1095], ["Hf", 0.5772, 0.0445, 0.7077], ["O", 0.3989, 0.3823, 0.1473], ["O", 0.5124, 0.5455, 0.9667], ["Hf", 0.1178, 0.3506, 0.4396], ["Hf", 0.3627, 0.5546, 0.0869], ["O", 0.2832, 0.8892, 0.2979], ["O", 0.5054, 0.2537, 0.3334], ["O", 0.7342, 0.1164, 0.169], ["O", 0.4579, 0.0063, 0.2007], ["O", 0.6765, 0.6367, 0.232], ["O", 0.4879, 0.8004, 0.3069], ["O", 0.6268, 0.0434, 0.3857], ["O", 0.7566, 0.5451, 0.0312], ["O", 0.2111, 0.8461, 0.8065], ["Ga", 0.6847, 0.9278, 0.9678], ["Ga", 0.537, 0.6825, 0.8829], ["O", 0.0193, 0.3769, 0.5862], ["O", 0.1759, 0.2208, 0.5425], ["Hf", 0.2294, 0.5951, 0.3443], ["O", 0.9241, 0.3362, 0.137], ["Ga", 0.6284, 0.7647, 0.6295], ["O", 0.2703, 0.5251, 0.9417], ["Ga", 0.9505, 0.708, 0.3105], ["Ga", 0.8327, 0.951, 0.7182], ["Ga", 0.7687, 0.0951, 0.4647], ["Ga", 0.1414, 0.9014, 0.0495], ["O", 0.4251, 0.9975, 0.8099], ["O", 0.1041, 0.313, 0.8114], ["O", 0.3023, 0.9361, 0.0565], ["O", 0.1667, 0.312, 0.0469], ["Ga", 0.8918, 0.5687, 0.9508], ["Hf", 0.8727, 0.979, 0.1761], ["O", 0.626, 0.6477, 0.7415], ["Ga", 0.0895, 0.9518, 0.7839], ["Ga", 0.8983, 0.7686, 0.5264], ["O", 0.9917, 0.6605, 0.5968]]}, "structure_after_r2scan": {"lattice_angstrom": [[11.308, -0.061, 0.077], [-0.061, 11.502, -0.008], [0.077, -0.008, 11.752]], "sites_fractional": [["Ga", 0.0078, 0.1137, 0.3947], ["O", 0.7947, 0.4791, 0.5889], ["Ga", 0.1439, 0.4193, 0.9205], ["O", 0.5537, 0.4648, 0.3898], ["O", 0.9214, 0.7058, 0.0296], ["O", 0.3155, 0.7013, 0.4497], ["O", 0.4099, 0.7218, 0.0889], ["Ga", 0.7852, 0.2576, 0.1095], ["O", 0.7037, 0.4193, 0.8311], ["Ga", 0.6409, 0.4538, 0.9761], ["O", 0.9389, 0.0729, 0.7814], ["O", 0.9135, 0.4003, 0.4052], ["O", 0.8601, 0.2722, 0.702], ["O", 0.508, 0.1456, 0.597], ["Ga", 0.3986, 0.8506, 0.1775], ["O", 0.1226, 0.6158, 0.8004], ["O", 0.5614, 0.0286, 0.9944], ["O", 0.8697, 0.0484, 0.3408], ["O", 0.2739, 0.4126, 0.3771], ["O", 0.6198, 0.1852, 0.816], ["O", 0.3654, 0.0586, 0.4303], ["O", 0.7771, 0.817, 0.6167], ["O", 0.8615, 0.8072, 0.2218], ["O", 0.8424, 0.9605, 0.9993], ["O", 0.143, 0.0665, 0.6825], ["Ga", 0.8478, 0.323, 0.5505], ["Hf", 0.5531, 0.6386, 0.342], ["O", 0.1117, 0.7202, 0.2882], ["Ga", 0.7448, 0.534, 0.7258], ["Ga", 0.9381, 0.0839, 0.9448], ["Hf", 0.042, 0.2226, 0.686], ["O", 0.2009, 0.5558, 0.1696], ["Ga", 0.3557, 0.871, 0.7322], ["O", 0.5112, 0.8784, 0.6389], ["O", 0.7186, 0.2532, 0.4725], ["O", 0.6351, 0.3067, 0.0372], ["Ga", 0.8827, 0.4354, 0.2539], ["Ga", 0.1165, 0.8794, 0.3267], ["O", 0.9687, 0.8531, 0.739], ["O", 0.2463, 0.1622, 0.1957], ["O", 0.3971, 0.7348, 0.827], ["Ga", 0.7638, 0.2673, 0.8219], ["Ga", 0.2288, 0.0589, 0.5435], ["O", 0.6881, 0.8974, 0.1462], ["Ga", 0.4197, 0.3973, 0.3092], ["O", 0.6482, 0.7652, 0.9682], ["O", 0.0856, 0.9984, 0.9372], ["O", 0.1372, 0.0225, 0.41], ["Ga", 0.5633, 0.1871, 0.9643], ["O", 0.9453, 0.5759, 0.2127], ["Ga", 0.3148, 0.053, 0.2801], ["O", 0.0648, 0.2423, 0.3131], ["O", 0.4041, 0.5715, 0.2684], ["Ga", 0.3159, 0.2604, 0.0923], ["Ga", 0.9412, 0.5328, 0.5094], ["Ga", 0.6482, 0.3383, 0.3609], ["Ga", 0.0662, 0.6228, 0.0983], ["Ga", 0.2347, 0.6932, 0.8796], ["Ga", 0.0022, 0.6928, 0.7444], ["O", 0.9302, 0.1649, 0.5231], ["O", 0.1583, 0.741, 0.0198], ["Ga", 0.5061, 0.1394, 0.4463], ["Ga", 0.0655, 0.2391, 0.1504], ["Ga", 0.6153, 0.0187, 0.2272], ["O", 0.7362, 0.0412, 0.6135], ["O", 0.9802, 0.8459, 0.418], ["O", 0.5566, 0.7191, 0.4956], ["O", 0.2973, 0.9122, 0.5838], ["O", 0.7331, 0.369, 0.2337], ["O", 0.9738, 0.116, 0.1028], ["O", 0.6958, 0.9426, 0.8068], ["O", 0.8503, 0.646, 0.425], ["O", 0.0958, 0.5296, 0.4331], ["O", 0.0257, 0.5004, 0.9933], ["O", 0.399, 0.1844, 0.979], ["O", 0.8685, 0.6079, 0.799], ["O", 0.0586, 0.9293, 0.1842], ["Ga", 0.3957, 0.0196, 0.9615], ["O", 0.8336, 0.2154, 0.9522], ["Hf", 0.4118, 0.838, 0.4649], ["Hf", 0.7566, 0.7208, 0.1085], ["Hf", 0.5768, 0.0471, 0.7096], ["O", 0.4023, 0.3844, 0.1481], ["O", 0.5122, 0.5448, 0.9661], ["Hf", 0.1164, 0.3504, 0.4406], ["Hf", 0.363, 0.5568, 0.0872], ["O", 0.2825, 0.8913, 0.2953], ["O", 0.5039, 0.2541, 0.3364], ["O", 0.7344, 0.1161, 0.1683], ["O", 0.4572, 0.0117, 0.2019], ["O", 0.6747, 0.6352, 0.2296], ["O", 0.4903, 0.8043, 0.3068], ["O", 0.6261, 0.042, 0.3877], ["O", 0.7578, 0.5452, 0.0311], ["O", 0.2107, 0.8456, 0.803], ["Ga", 0.6851, 0.9262, 0.966], ["Ga", 0.5382, 0.6812, 0.8825], ["O", 0.0179, 0.377, 0.5865], ["O", 0.1761, 0.2209, 0.5409], ["Hf", 0.2278, 0.5962, 0.3418], ["O", 0.93, 0.3328, 0.1426], ["Ga", 0.625, 0.7618, 0.6303], ["O", 0.2696, 0.527, 0.9439], ["Ga", 0.945, 0.7072, 0.3098], ["Ga", 0.8329, 0.9511, 0.7175], ["Ga", 0.7689, 0.0937, 0.4662], ["Ga", 0.141, 0.8994, 0.0482], ["O", 0.4209, 0.0007, 0.8078], ["O", 0.1055, 0.3123, 0.8117], ["O", 0.3036, 0.9355, 0.0564], ["O", 0.1702, 0.3107, 0.046], ["Ga", 0.8934, 0.5719, 0.9466], ["Hf", 0.8728, 0.9796, 0.1751], ["O", 0.6225, 0.6452, 0.7406], ["Ga", 0.0914, 0.9544, 0.7841], ["Ga", 0.8958, 0.7685, 0.5245], ["O", 0.9896, 0.6616, 0.595]]}, "run_times": ["r²SCAN and HSE06 on the channel's crystal in our DFT code (8 atoms): 44 s on 16 vCPUs (Intel Xeon).", "melt, quench and vibrations of the glass with PET-MAD, 6 runs (117 atoms): 2,492 to 3,789 s each on 4 vCPUs (AMD EPYC).", "r²SCAN relaxation of the glass in our DFT code, 6 runs (117 atoms): 137 to 521 s each on 16 vCPUs (AMD EPYC, Intel Xeon).", "levels of the glass in our DFT code, once with HSE06 and twice with dielectric-dependent PBE0, 6 runs (117 atoms): 489 to 868 s each on 16 vCPUs (AMD EPYC).", "melt and quench of the insulator on the channel with PET-MAD, 10 runs (247 atoms): 598 to 1,613 s each on 16 vCPUs (AMD EPYC, Intel Xeon).", "r²SCAN relaxation of the stack in our DFT code, 10 runs (247 atoms): 286 to 769 s each on 16 vCPUs (Intel Xeon)."]}